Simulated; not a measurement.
{"formula": "Pd4Cu5", "space_group": "Immm", "property": "plasma frequency and Fermi velocity", "method": {"name": "r²SCAN", "program": "The DFT code and BoltzTraP2 26.3.1", "known_error": "In our tests on 28 metals, its plasma frequencies missed the measured ones by 13% in the median and were mostly too high, most of all in the magnets Fe and FeSn, at 1.7 and 2.6 times the measured."}, "notes": ["BoltzTraP2 interpolated the bands from 692 irreducible k-points. The sums over the Fermi surface are at 300 K, without spin–orbit coupling. The plasma frequency is Drude's, unscreened. All electrons are taken to have one mean free path λ, which isn't calculated. Correlations that make electrons heavier are left out."], "structure": {"cell": {"a": 2.733, "b": 8.099, "c": 10.65}, "sites": [["Pd", "8l", 0, 0.3288, 0.3421], ["Cu", "2a", 0, 0, 0], ["Cu", "4g", 0, 0.3494, 0], ["Cu", "4i", 0, 0, 0.3322]], "relaxed_in": "r²SCAN", "starting_structure": "a calculated one from the Alexandria database"}, "values": {"plasma_frequency_eV": 6.0, "rms_fermi_velocity_1e5_m_per_s": 7.22, "resistivity_times_mean_free_path_1e-16_ohm_m2": 10.4, "lowest_plasma_frequency_eV": 5.55, "highest_plasma_frequency_eV": 6.48, "resistivity_times_mean_free_path_along_best_axis_1e-16_ohm_m2": 8.46, "resistivity_times_mean_free_path_along_worst_axis_1e-16_ohm_m2": 12.7}, "ground_state": {"method": "r²SCAN", "program": "dft", "energy_above_hull_meV_per_atom": 30, "magnetic_order": "none"}, "notes_on_the_results": {"notes": ["The plasma frequency is 6.48 eV along a, 5.94 along b and 5.55 along c, with a root mean square of 6.00. On their own k-mesh, these sums have 0.35 states per eV and atom at the Fermi level.", "The resistivity times λ is 8.46 × 10⁻¹⁶ Ω m² along a, 10.9 along b and 12.7 along c, with a harmonic mean of 10.4."]}, "run_times": {"this_property": ["r²SCAN single point with band energies (9 atoms, 375 k-points, bands at 102 k-points): 22 s on 4 vCPUs (AMD EPYC).", "r²SCAN single point with band energies, 4 runs (9 atoms, 375 k-points): from 14 s (bands at 282 k-points) to 18 s (bands at 320 k-points) on 16 vCPUs (AMD EPYC), summing to 64 s.", "BoltzTraP2, band interpolation and Boltzmann transport, 3 runs (9 atoms, 10 bands): from 11 s (102 irreducible k-points) to 14 s (692 irreducible k-points) on 4 vCPUs (AMD EPYC), summing to 37 s.", "Together these used 21 vCPU-minutes."]}}